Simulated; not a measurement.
{"material": "amorphous SiO₂/largely crystalline HfO₂ with an oxide layer of In", "family": "dipole layers between amorphous silica and largely crystalline hafnia", "design": {"dopant": "In", "codopant": null, "share": 50}, "added_cations_1e14_per_cm2": {"In": 7.26}, "method": "Learned potentials made this structure. NEP89 quenched the two films, and PET-MAD relaxed them, and then, with every mass set to 25 u, melted the middle of the stack at 5000 K, held it at 3200 K for 4.5 ps, cooled it to 1400 K in 9 ps and then to 100 K, and relaxed it. r²SCAN at 500 eV (PAW, Γ point, dipole correction) then relaxed it for up to 12 steps, towards 0.12 eV/Å. Atoms tagged 0 stayed where the potentials put them, and those tagged 2 moved as one body. The undoped stacks' and crystalline oxides' values were calculated beforehand in the DFT code, with the same PAW files. A threshold shift is the vacuum step of a blank, which is the same stack with a layer of HfO₂, less this stack's.", "check_against_measurements": "This method missed its check: for six elements, differences between mean shifts were 0.32 V off, where 0.25 was allowed and predicting no change gives 0.44. That supports a large change's direction, and not its size. The other quantities are unchecked. No measured shift was compared for In.", "limits": "There is no silicon channel, gate metal or fixed charge, and the layer was put at the interface by hand. The potentials have no explicit long-range electrostatics. PET-MAD's energies favour large dipoles more than r²SCAN's do, so it probably exaggerates differences between layers. The slab's free faces can set its gap. The melt's height is fixed by an assumed volume for each oxide, which the added thickness mostly repeats.", "note": "This is one small glass. Its step scatters from glass to glass by 0.6 to 1.2 V, depending on the layer, so only the mean of many is a prediction. A state's shares are as the DFT code divides it among the atoms, and another division would give other shares.", "zero_of_the_shifts": "The blank only adds HfO₂ to HfO₂, which should shift nothing, yet its vacuum step lies 0.26 ± 0.05 V from that of the stack with no layer, for an unknown cause. So the zero of these shifts is unsure by about that much, and those from the blank were mostly more negative than the measured ones. This layer's mean shift is negative from the blank and positive from the stack with no layer, so the calculation doesn't show which way it moves a threshold.", "threshold_shift_of_all_cells_V": {"mean": -0.026, "standard_error": 0.066, "cells": 124, "mean_from_the_stack_with_no_layer": 0.25}, "r2SCAN": {"vacuum_step_hafnia_less_silica_eV": -0.571, "slab_gap_eV": 2.533, "highest_filled_state_shares": {"O": 0.95, "Si": 0.0, "Hf": 0.03, "In": 0.02}, "lowest_empty_state_shares": {"O": 0.57, "Si": 0.02, "Hf": 0.03, "In": 0.37}, "threshold_shift_V": -1.428, "largest_force_left_eV_per_angstrom": 0.398, "dopants": {"In": {"effective_coordination_number": 4.89, "oxygen_bond_angstrom": 2.124, "share_of_its_oxygens_on_Si": 0.04, "share_of_its_oxygens_on_Hf": 0.78}}, "Si_O_Si_bridges": 47, "oxygens_on_one_Si": 2, "O_O_bonds": 0}, "HSE06_on_that_structure": {"vacuum_step_hafnia_less_silica_eV": -0.613, "slab_gap_eV": 3.558}, "structure_from_the_learned_potentials": {"cell_angstrom": [10.5, 10.5, 29.0], "elements": "O O O O Si O O Si O O O Si O O Si O O Si O O O O O O O O O O Si O Si O Si O O Si O Si O O O O Si O Si O O Si O O Si Si Si O O Si O O O O O Si Si O Si Si O Si Si Si O O O O O O O O O O O Hf Hf O Hf Hf O O O O O O O O O O O O O Hf O Hf O Hf O O O Hf O O O O Hf O O O O O Hf O Hf O Hf Hf Hf Hf Hf Hf Hf Hf O O O Hf Hf O O Hf O O O Hf O Hf O O In In O In O In In In O In O O O O O O In O", "tags": "10111101010011110011001101001001100010001001010101010111000000010100100111211111222121211122212122222212121112221111221211211111212212222222111211111111111111111111", "positions_angstrom": [[1.006, 1.895, 9.918], [8.316, 8.392, 5.463], [4.801, 3.914, 11.768], [1.917, 8.841, 14.545], [1.164, 1.986, 11.52], [8.75, 4.774, 12.241], [6.318, 6.711, 5.285], [3.968, 2.494, 11.705], [1.421, 1.264, 5.539], [6.448, 0.513, 10.545], [6.534, 1.057, 5.964], [5.37, 5.598, 5.976], [4.553, 9.322, 10.323], [4.407, 5.056, 9.523], [8.74, 8.854, 11.474], [10.37, 2.636, 12.192], [9.181, 1.003, 5.605], [1.27, 0.757, 8.836], [8.258, 10.192, 12.206], [7.9, 2.324, 11.523], [0.269, 9.429, 5.74], [5.67, 9.144, 5.772], [8.182, 7.475, 12.14], [3.256, 7.39, 9.193], [2.613, 5.385, 7.58], [6.645, 5.617, 10.979], [7.86, 4.992, 8.141], [8.038, 2.604, 7.322], [5.069, 5.32, 10.969], [3.978, 0.631, 5.74], [2.709, 4.539, 6.196], [9.081, 6.197, 10.066], [3.703, 7.986, 10.636], [3.137, 3.019, 6.493], [5.168, 0.045, 8.037], [8.206, 8.943, 8.364], [1.319, 9.847, 9.633], [0.126, 0.5, 6.122], [1.202, 4.577, 5.603], [2.591, 0.856, 7.909], [2.401, 3.0, 11.73], [9.595, 8.329, 7.785], [6.825, 8.054, 6.046], [4.333, 2.989, 15.748], [2.78, 1.459, 6.408], [4.171, 1.51, 10.381], [8.992, 4.563, 5.801], [8.15, 6.038, 11.399], [10.44, 6.802, 5.811], [4.008, 1.808, 13.18], [10.389, 5.257, 6.284], [1.243, 9.489, 11.205], [3.793, 6.082, 8.42], [10.354, 8.816, 11.586], [9.431, 3.663, 9.934], [7.219, 0.923, 11.948], [3.939, 5.173, 5.308], [8.042, 10.459, 7.798], [7.034, 8.044, 7.675], [0.086, 0.824, 7.735], [4.993, 6.322, 7.377], [9.786, 8.22, 6.17], [7.77, 4.099, 6.791], [8.209, 8.904, 9.95], [9.235, 4.966, 9.01], [5.08, 0.248, 9.721], [6.305, 4.276, 6.133], [5.329, 0.082, 6.414], [9.098, 3.362, 11.497], [7.97, 1.132, 6.686], [10.423, 5.112, 7.918], [2.443, 8.462, 11.554], [1.999, 3.795, 19.244], [9.855, 0.005, 20.035], [5.77, 7.004, 23.661], [7.165, 6.988, 19.885], [4.716, 3.523, 20.074], [7.113, 3.297, 19.199], [7.072, 0.106, 19.175], [6.902, 0.096, 16.112], [8.533, 1.753, 21.899], [1.813, 8.75, 23.287], [4.399, 0.001, 22.188], [1.792, 1.562, 17.873], [9.647, 3.503, 22.188], [3.383, 7.124, 18.12], [5.811, 5.248, 21.705], [9.859, 6.991, 20.066], [4.59, 8.881, 18.119], [1.807, 0.002, 19.954], [8.212, 6.999, 23.713], [2.961, 0.001, 23.712], [3.284, 5.251, 21.9], [9.48, 1.91, 18.022], [0.52, 7.003, 23.659], [10.024, 3.5, 20.119], [5.77, 3.5, 23.663], [0.563, 8.749, 21.702], [2.961, 3.5, 23.715], [1.812, 5.25, 23.287], [8.212, 0.0, 23.712], [7.065, 8.75, 23.289], [4.549, 1.707, 18.099], [1.813, 1.749, 23.288], [1.88, 6.931, 19.495], [0.561, 5.251, 21.701], [4.719, 10.458, 20.139], [0.712, 8.802, 19.58], [4.653, 7.004, 19.917], [3.284, 1.752, 21.899], [8.535, 8.75, 21.898], [8.532, 5.252, 21.897], [5.887, 5.202, 19.472], [1.874, 5.31, 14.217], [7.308, 5.413, 17.852], [10.023, 7.013, 15.642], [8.212, 3.502, 23.715], [5.811, 1.743, 21.705], [0.428, 5.327, 16.007], [0.56, 1.742, 21.703], [0.47, 1.668, 19.562], [7.071, 2.737, 16.278], [7.064, 1.749, 23.289], [6.05, 8.779, 19.572], [5.816, 1.606, 15.199], [0.676, 5.195, 19.642], [8.281, 3.607, 17.478], [8.535, 6.968, 18.425], [4.398, 3.502, 22.192], [5.893, 1.748, 19.622], [2.961, 7.0, 23.713], [5.812, 8.749, 21.705], [10.019, 0.036, 16.089], [9.649, 0.002, 22.186], [7.064, 5.251, 23.29], [3.284, 8.751, 21.898], [0.521, 3.503, 23.657], [4.399, 7.003, 22.188], [5.771, 0.002, 23.661], [0.52, 0.001, 23.659], [4.325, 5.2, 18.058], [3.352, 3.374, 17.794], [2.017, 6.466, 16.746], [9.649, 7.002, 22.186], [1.997, 8.917, 17.807], [4.493, 7.331, 15.977], [2.866, 7.01, 14.822], [2.775, 3.448, 14.498], [4.389, 6.751, 11.487], [3.244, 0.063, 18.468], [1.526, 1.773, 14.5], [2.772, 0.193, 14.164], [8.474, 10.409, 17.577], [0.505, 8.732, 16.203], [1.494, 0.42, 12.03], [0.38, 1.942, 16.252], [9.695, 3.713, 15.892], [7.195, 8.383, 17.733], [1.852, 3.766, 16.464], [4.416, 0.032, 15.37], [6.501, 1.21, 13.341], [9.994, 5.356, 17.953], [5.66, 8.982, 16.252], [9.8, 8.645, 18.074]]}, "structure_after_r2SCAN": {"cell_angstrom": [10.5, 10.5, 29.0], "elements": "O O O O Si O O Si O O O Si O O Si O O Si O O O O O O O O O O Si O Si O Si O O Si O Si O O O O Si O Si O O Si O O Si Si Si O O Si O O O O O Si Si O Si Si O Si Si Si O O O O O O O O O O O Hf Hf O Hf Hf O O O O O O O O O O O O O Hf O Hf O Hf O O O Hf O O O O Hf O O O O O Hf O Hf O Hf Hf Hf Hf Hf Hf Hf Hf O O O Hf Hf O O Hf O O O Hf O Hf O O In In O In O In In In O In O O O O O O In O", "tags": "10111101010011110011001101001001100010001001010101010111000000010100100111211111222121211122212122222212121112221111221211211111212212222222111211111111111111111111", "positions_angstrom": [[1.028, 1.875, 9.944], [8.316, 8.392, 5.463], [4.82, 3.915, 11.75], [2.253, 8.932, 14.049], [1.255, 1.976, 11.564], [8.684, 4.685, 12.194], [6.318, 6.711, 5.285], [4.064, 2.455, 11.403], [1.421, 1.264, 5.539], [6.368, 0.528, 10.623], [6.534, 1.057, 5.964], [5.37, 5.598, 5.976], [4.438, 9.426, 10.334], [4.375, 5.068, 9.539], [8.66, 8.827, 11.498], [10.499, 2.74, 12.21], [9.181, 1.003, 5.605], [1.27, 0.757, 8.836], [8.042, 10.062, 12.309], [8.148, 2.114, 11.334], [0.269, 9.429, 5.74], [5.67, 9.144, 5.772], [8.164, 7.419, 12.152], [3.307, 7.434, 9.121], [2.613, 5.385, 7.58], [6.617, 5.649, 10.948], [7.86, 4.992, 8.141], [8.038, 2.604, 7.322], [5.052, 5.347, 10.971], [3.978, 0.631, 5.74], [2.709, 4.539, 6.196], [9.067, 6.186, 10.07], [3.661, 8.032, 10.576], [3.137, 3.019, 6.493], [5.168, 0.045, 8.037], [8.206, 8.943, 8.364], [1.257, 9.82, 9.583], [0.126, 0.5, 6.122], [1.202, 4.577, 5.603], [2.591, 0.856, 7.909], [2.53, 2.985, 11.605], [9.595, 8.329, 7.785], [6.825, 8.054, 6.046], [4.663, 3.133, 15.261], [2.78, 1.459, 6.408], [4.258, 1.722, 9.949], [8.992, 4.563, 5.801], [8.135, 5.995, 11.394], [10.44, 6.802, 5.811], [4.27, 1.358, 12.523], [10.389, 5.257, 6.284], [1.179, 9.474, 11.16], [3.793, 6.082, 8.42], [10.27, 8.87, 11.584], [9.509, 3.672, 9.906], [7.227, 0.942, 11.976], [3.939, 5.173, 5.308], [8.042, 10.459, 7.798], [7.034, 8.044, 7.675], [0.086, 0.824, 7.735], [4.993, 6.322, 7.377], [9.786, 8.22, 6.17], [7.77, 4.099, 6.791], [8.168, 8.908, 9.955], [9.235, 4.966, 9.01], [5.076, 0.3, 9.677], [6.305, 4.276, 6.133], [5.329, 0.082, 6.414], [9.184, 3.312, 11.453], [7.97, 1.132, 6.686], [10.423, 5.112, 7.918], [2.332, 8.366, 11.424], [2.218, 3.606, 18.759], [10.261, 0.002, 19.38], [6.073, 7.015, 22.967], [7.493, 7.006, 19.276], [4.948, 3.491, 19.292], [7.489, 3.435, 18.987], [7.456, 0.081, 18.557], [7.284, -0.045, 15.546], [8.836, 1.764, 21.205], [2.116, 8.761, 22.593], [4.702, 0.012, 21.494], [2.287, 1.614, 17.119], [9.95, 3.514, 21.494], [3.662, 7.117, 17.452], [6.114, 5.258, 21.011], [10.206, 6.997, 19.398], [4.927, 8.77, 17.406], [2.228, 0.056, 19.196], [8.515, 7.01, 23.02], [3.263, 0.012, 23.018], [3.587, 5.262, 21.206], [10.019, 1.794, 17.479], [0.822, 7.014, 22.965], [10.187, 3.579, 19.315], [6.073, 3.511, 22.969], [0.865, 8.76, 21.008], [3.264, 3.511, 23.021], [2.115, 5.261, 22.593], [8.514, 0.011, 23.018], [7.368, 8.76, 22.595], [5.048, 1.734, 17.349], [2.116, 1.759, 22.594], [2.225, 6.889, 18.828], [0.864, 5.262, 21.007], [5.05, 10.493, 19.4], [1.037, 8.885, 18.923], [4.962, 7.024, 19.279], [3.586, 1.763, 21.205], [8.838, 8.761, 21.204], [8.835, 5.263, 21.203], [6.215, 5.232, 18.853], [2.083, 5.381, 13.593], [7.683, 5.337, 17.33], [10.21, 7.012, 15.064], [8.514, 3.513, 23.021], [6.114, 1.754, 21.012], [0.686, 5.351, 15.363], [0.863, 1.753, 21.009], [1.013, 1.697, 18.906], [7.525, 2.447, 16.5], [7.366, 1.76, 22.596], [6.353, 8.761, 18.902], [6.14, 1.66, 15.295], [1.036, 5.228, 18.995], [8.886, 3.616, 17.428], [8.851, 6.974, 17.796], [4.701, 3.513, 21.498], [6.334, 1.751, 18.936], [3.264, 7.011, 23.019], [6.114, 8.759, 21.011], [10.371, 0.036, 15.421], [9.952, 0.012, 21.492], [7.366, 5.261, 22.596], [3.586, 8.762, 21.204], [0.823, 3.514, 22.963], [4.702, 7.014, 21.495], [6.074, 0.013, 22.967], [0.822, 0.012, 22.965], [4.612, 5.256, 17.423], [3.706, 3.379, 17.313], [2.29, 6.63, 16.005], [9.952, 7.012, 21.492], [2.303, 8.929, 17.191], [4.933, 7.272, 15.038], [3.178, 7.08, 14.072], [3.111, 3.653, 14.072], [4.356, 6.798, 11.474], [3.675, 0.036, 17.591], [1.936, 1.928, 13.979], [3.151, 0.257, 13.855], [8.86, 10.439, 16.962], [0.806, 8.689, 15.589], [1.492, 0.381, 11.957], [0.666, 1.95, 15.625], [9.982, 3.702, 15.455], [7.482, 8.301, 17.099], [2.199, 3.983, 16.016], [4.63, 0.09, 15.279], [6.677, 1.553, 13.353], [10.343, 5.397, 17.341], [6.053, 8.854, 15.552], [10.102, 8.666, 17.437]]}, "run_times": ["melt and quench of 2 cells with the learned potential PET-MAD, 64 runs (164 atoms): 2,241 to 4,167 s each on 4 vCPUs (AMD EPYC, Intel Xeon).", "r²SCAN relaxation, 127 runs (164 atoms): 98 to 1,196 s each on 16 vCPUs (AMD EPYC, Intel Xeon).", "HSE06 single point, 4 runs (164 atoms): 420 to 508 s each on 16 vCPUs (AMD EPYC)."]}